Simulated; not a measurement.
{"formula": "LiAg2US4", "space_group": "P2/m", "property": "refractive index and optical absorption", "method": {"name": "r²SCAN by independent particles, moved to HSE06's gap, without excitons, local fields, phonons or spin–orbit coupling", "program": "dft", "known_error": "In our test on PbTe, whose gap spin–orbit coupling nearly closes, this method falsely made it a solar cell of 28% efficiency."}, "notes": ["Spin–orbit coupling, which is left out, splits a partly filled f shell, and may change the gap and this spectrum markedly.", "The onsets share the error of HSE06's gap. We have no test on such magnets, and in our tests on four magnetic dioxides of actinides HSE06 missed the measured gap by 0.3 eV on average.", "The remaining notes are on the crystal's structure and ground state.", "A partly filled 5f shell has several states in r²SCAN, and a calculation can end in one that is up to 0.1 eV per atom above the lowest, with another gap and another ranking of the magnetic orders.", "The ground state's moments on uranium are the spins alone, without the orbital moments that spin–orbit coupling brings. The real moments on uranium, and their order, may be quite different, or they may vanish.", "r²SCAN puts the filled 5f levels of uranium too high and the empty ones too low, so the real gap may be much wider than r²SCAN's.", "The ground state's two gaps alone don't show whether spin–orbit coupling has inverted the bands.", "With spin–orbit coupling a gap in r²SCAN is usually too narrow, unless the bands are inverted, so it needn't be nearer the real one than the gap without.", "r²SCAN can choose the wrong magnetic order, or give one to a crystal that really has none."], "caution": "Some of these results are doubtful; see the notes after them.", "structure": {"cell": {"a": 6.313, "b": 4.037, "c": 6.53, "beta": 107.36}, "sites": [["Li", "1a", 0, 0, 0], ["Ag", "1e", 0.5, 0.5, 0], ["Ag", "1g", 0.5, 0, 0.5], ["U", "1f", 0, 0.5, 0.5], ["S", "2m", 0.2289, 0, 0.7387], ["S", "2n", 0.2373, 0.5, 0.2449]], "relaxed_in": "r²SCAN", "starting_structure": "a calculated one from the Alexandria database"}, "values": {"refractive_index_at_long_wavelengths": 2.96, "electronic_permittivity": 8.78, "refractive_index_at_589_nm": 3.6, "refractive_index_at_589_nm_by_polarisation": {"along b": 3.33, "at 42° from c": 3.32, "at 25° from a": 4.11}, "birefringence_at_long_wavelengths": 0.438, "birefringence_at_589_nm": 0.8, "abbe_number": null, "onset_of_direct_absorption_at_1_per_μm_eV": 1.15, "onset_above_band_gap_eV": 0.12, "onset_of_direct_absorption_at_10_per_μm_eV": 2.01, "direct_absorption_at_589_nm_per_μm": 15, "efficiency_of_an_ideal_solar_cell_0.5_μm_thick_by_direct_absorption_percent": 27.5}, "ground_state": {"method": "r²SCAN", "program": "dft", "energy_above_hull_meV_per_atom": 25, "magnetic_order": "antiferromagnetic"}, "notes_on_the_results": {"notes": ["Spin–orbit coupling takes much of r²SCAN's gap, so this spectrum, which lacks it, may be far from the real one.", "Every transition is moved up by 0.82 eV, which makes the least direct gap 1.13 eV, as in HSE06. The band gap in HSE06 is 1.04 eV, and without phonons nothing is absorbed between the two.", "The transition across r²SCAN's least direct gap is weak: its Kane energy 2|p|²/m is 0.09 eV, as a mean over polarisations. The first transition at that point whose mean Kane energy is 1 eV or more lies 2.40 eV higher.", "Some polarisation reaches 1 per μm at 1.13 eV, and at 1.57 eV all of them do, a spread of 0.44 eV. The first polarisation lies at 18° from a and the last at 29° from c, 84° apart.", "Up to 8 eV, the mean ε₂, smoothed by 0.1 eV, has 5 peaks, of which the lowest in energy and the most prominent are 1.2 at 1.4 eV, 7.0 at 2.3 eV, 7.2 at 2.9 eV and 8.8 at 6.3 eV.", "Light of 589 nm lies above the direct gap, so the index there is the real part of a complex one, which we haven't tested and which can change fast with the wavelength. The mean index doesn't rise from 656 nm to 486, where it is 3.54 and 3.03, so it has no Abbe number.", "Sunlight (AM1.5G) offers 46.4 mA/cm² above the band gap of 1.04 eV, of which a film 500 nm thick on a mirror, with no reflection at its front, absorbs 40.3 by direct transitions. With only the radiative loss of a perfect absorber with that gap, a film's efficiency would be 27.5%. That is as uncertain as the absorption near the edge.", "The shift exceeds the gap that it corrects, so the strength of the absorption near the edge is uncertain. Where that absorption is strong, the index is uncertain too, even at long wavelengths. In a magnet one shift for all transitions is crude, and those within an ion's own shell, which colour many such crystals, are missing. With uranium, spin–orbit coupling could lower the edge by anything from almost nothing to about 1.2 eV, and no value from this spectrum is corrected for that. If p, d or f levels of uranium form a band edge, spin–orbit coupling mixes them, which can brighten a weak or forbidden transition, though not one that parity forbids, and can shrink the spread between polarisations. r²SCAN misplaces the f levels of uranium, so the transitions from or to them are unreliable."]}, "run_times": {"this_property": ["HSE06 single point with band energies, 2 runs (16 atoms, 24 k-points, bands at 5 k-points, spin-polarised): 3.6 to 5.4 min each on 16 vCPUs.", "PBEsol+U single point, 3 runs (16 atoms, 8 k-points, spin-polarised): 17 s to 1.8 min each on 4 vCPUs (Intel Xeon), summing to 2.8 min.", "PBEsol+U search for the lowest filling of the orbitals (16 atoms, 8 k-points, spin-polarised, light settings): 86 s on 4 vCPUs (Intel Xeon).", "r²SCAN single point with independent-particle optics, 2 runs (16 atoms, 294 k-points, spin-polarised): 1.7 min (1 k-point for the optics, 44 empty bands) and 14 min (86 empty bands, k·p interpolation between the k-points) on 16 vCPUs.", "Together these used 6.9 vCPU-hours."]}}